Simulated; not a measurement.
{"formula": "NbVO4", "space_group": "I4_1md", "property": "lattice thermal conductivity", "of": {"temperature_K": 300}, "method": {"name": "harmonic phonons by finite displacements in r²SCAN+U", "program": "Our DFT code for the forces and phonopy 4.13 for the interpolation, with our own scripts for the force constants and sums", "known_error": "In our tests of r²SCAN, 11 of 136 crystals with a measured structure had an imaginary mode, and in 7 crystals whose lowest mode was at 20i to 73i cm⁻¹, VASP's lay within 9 cm⁻¹ of it."}, "notes": ["Wavevectors q are in the reciprocal axes of the conventional cell.", "The remaining notes are on the crystal's structure and ground state.", "In our tests on oxides, the gap in r²SCAN with a U missed measured ones by 0.5 eV on average, and was about as often too wide as too narrow.", "r²SCAN+U can choose the wrong magnetic order, or give one to a crystal that really has none."], "caution": "Some of these results are doubtful; see the notes after them.", "values": {"conductivity_W_per_m_K": null}, "structure": {"cell": {"a": 6.623, "c": 6.068}, "sites": [["Nb", "4a", 0, 0, 0], ["V", "4a", 0, 0, 0.4876], ["O", "8b", 0, 0.2984, 0.4788], ["O", "8b", 0, 0.302, 0.99]], "relaxed_in": "r²SCAN+U (U = 1 eV on V)", "starting_structure": "a guess, made by putting other elements into another crystal's structure, and relaxing or resizing it with learned potentials"}, "ground_state": {"method": "r²SCAN+U", "program": "our DFT code", "energy_above_hull_meV_per_atom": 5, "magnetic_order": "ferromagnetic"}, "notes_on_the_results": {"notes": ["No conductivity was calculated, since the Boltzmann equation needs every phonon to be real.", "There are imaginary modes at 1 of the 4 wavevectors that were calculated. The lowest calculated mode is 59i cm⁻¹ at the zone-boundary point q = (0, 0, 1). It has 85% of its kinetic energy on Nb and 11% on V, and moves the atoms mostly perpendicular to c. Nb moves furthest. So the crystal would distort at 0 K, unless zero-point motion prevents it. Heat can make such a structure stable, which harmonic phonons can't show.", "The remaining notes are on the crystal's structure and ground state.", "The crystal lies 5 meV per atom above another structure of this formula, one from OQMD in space group C2/m."]}, "run_times": {"this_property": ["Our DFT code, r²SCAN+U single point (12 atoms, 6×6×6 k-mesh, spin-polarised): 38 s on 4 vCPUs (AMD EPYC).", "Our DFT code, r²SCAN+U single point, 49 runs (spin-polarised): from 19 s (12 atoms, 6×6×6 k-mesh) to 82 s (24 atoms, 108 k-points) on 16 vCPUs (AMD EPYC), summing to 36 min.", "Our DFT code, PBEsol+U single point, 5 runs (12 atoms, spin-polarised): from 5 s (45 k-points, light settings) to 13 s (7×7×7 k-mesh) on 4 vCPUs (AMD EPYC), summing to 40 s.", "Our DFT code, PBEsol+U search for the lowest filling of the orbitals, 2 runs (12 atoms, 3×3×3 k-mesh, spin-polarised, light settings): 4 to 19 s each on 4 vCPUs (AMD EPYC).", "Our DFT code, PBEsol+U relaxation (12 atoms, 4×4×4 k-mesh, spin-polarised, 6 steps): 13 s on 4 vCPUs (AMD EPYC).", "Our DFT code, PBEsol+U single point with band energies, 3 runs (12 atoms, 7×7×7 k-mesh, spin-polarised): from 21 s (bands at 57 k-points) to 49 s (bands at 62 k-points) on 4 vCPUs (AMD EPYC), summing to 95 s.", "Our DFT code, PBEsol+U DFPT permittivity and Born charges with their ground state (12 atoms, 192 k-points, 384-point k-mesh for the field's response in a reduced basis, 640-point k-mesh for the sum of the electric susceptibility, spin-polarised): 2.3 min on 16 vCPUs (AMD EPYC).", "phonopy, phonon spectrum and thermal properties from given force constants (12 atoms): 5 s on 4 vCPUs (AMD EPYC).", "phonopy, phonon density of states from given force constants (12 atoms): 3 s on 4 vCPUs (AMD EPYC).", "Together these used 10 vCPU-hours."]}}